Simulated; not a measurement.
{"property": "XPS core-level shifts at a defect", "host": "monoclinic HfO₂", "formula": "HfO2", "space_group": "P2_1/c", "defect": "Si on a site of Hf next to a vacancy of O", "symbol": "Si_Hf–v_O(-2)", "charge": -2, "series": ["Core-level shifts of Si in monoclinic HfO₂", "Core-level shifts of the host's atoms around a guest on a site of Hf next to a vacancy of O in monoclinic HfO₂"], "method": "Every value is calculated by DFT, and not measured, in the plane-wave PAW program VASP 6.6.1. The cell has 144 sites, on a lattice from r²SCAN in our DFT code, with one mean-value k-point, a cutoff of 410 eV and the PAW files Hf_sv_GW, O and Si_GW. The start is the lowest state of this charge in an earlier search of many sites, shapes and spins, in r²SCAN and HSE06. Its relaxation is in the meta-GGA r²SCAN, as a closed shell. That state's bonds, charges and core levels are used to choose at most three atoms, within 5.5 Å of the defect. On that structure, r²SCAN, the screened hybrid HSE06 and the GGA PBEsol give each one's binding energy as the difference of two total energies (ΔSCF), without and with a whole core hole. Its electron leaves the cell, the valence electrons relax, and the atoms and the other core electrons are held. The hole has no spin, and there is no spin–orbit coupling. Such an energy holds a constant of the PAW file, so only its shift is given, from a reference in the same supercell. Our own code aligns each cell with the perfect one by its far atoms' core levels, and takes out the potential of a charged defect's images, as Kumagai and Oba's point charges (Phys. Rev. B 89, 195205) in the crystal's calculated static permittivity. Bader charges are from critic2, with the smooth valence density summed in the whole density's basins, so they can differ from all-electron ones. The warm-ups start from neutral atoms' density, which in a charged cell draws a harmless warning from VASP's mixer (BRMIX).", "definitions": "A positive shift is to a higher binding energy. It's that between two peaks of one sample, with one Fermi level, in the limit of few defects. A defect that moves the Fermi level also moves all the peaks together, which isn't counted. A charged defect's own potential is counted, with no screening by free carriers or by a nearby defect of the other sign. The initial-state part is from the Kohn–Sham core level in the ground state, and the screening part is the rest, which is negative where the electrons screen the hole better than at the reference. The final state is the one that an SCF with a closed shell reached, and there are no satellites, widths or intensities. Few atoms lie beside a dilute defect, so a shift doesn't show that its peak could be seen. A small v is a vacancy.", "lab_check": "This method missed its lab check, whose mark was a mean miss of 25%. On 36 shifts of a host's atom with one or two known bonds changed, r²SCAN's mean miss was 0.63 eV, or 56% of the measured shifts' mean size (59% in HSE06 and 52% in PBEsol). Of the 34 that were measured at 0.3 eV or more, it gave 33 the right sign and 1 almost no shift, but it gave the smaller shift of Si–H in silicon the wrong sign. All are lines of O, C, Si, Ge or As, so no metal's line was checked, and none was measured at a lone defect in a bulk crystal. They are of the same bond at a surface, at an interface or in a film, where its strain, screening and charge differ. Our shift was too large in 13 of the 14 where our defect was charged (mostly O–H), and too small in 15 of the 22 where it was neutral. On 6 shifts between two forms of a guest, mostly in heavily doped or implanted samples, r²SCAN's mean miss was 2.55 eV (89%), with every sign right. Most of that miss is from two shifts in SiO₂ between forms of opposite charge, which it made about 2.5 times too large.", "known_error": "In our tests in r²SCAN, a cell about twice as large moved 35 shifts at 16 charged defects by a mean 0.02 eV (1.5% of their mean size) and at most 0.08, and 12 shifts at 6 neutral ones by a mean 0.04 eV (6%) and at most 0.15, at a deep defect in silicon. A cutoff of 600 eV with harder PAW files for the light elements moved 20 shifts by a mean 0.01 eV (0.7%). Like atoms' core levels in the perfect cells differ by up to 0.04 eV, and mostly by under 0.01, so a shift of under 0.1 eV means little. Searching 61 defects again, with three times the random moves, found a lower state at 7 of their 183 stable charges (4%).", "notes": ["In our tests on a few gas molecules, the frozen core of this PAW file for Si made Si 2p shifts about 10% larger than all-electron ΔSCF's in PySCF with bonds to F or Cl, and about 20% with bonds to O.", "In our tests on a few gas molecules, this PAW file for Hf, with its frozen core, made Hf 4f shifts from the HfO₂ molecule's line about 0.3 eV (19%) larger than all-electron ΔSCF's in PySCF."], "lines": [{"line": "Si 2p", "atom": "Si1", "which": "the defect's own Si", "neighbours_in_r²SCAN": "2 O at 1.76 to 1.79 Å and 1 Hf at 2.81 Å", "Bader_charge_in_r²SCAN_e": 0.99, "against": "the line of Si_Hf(0) in the same crystal", "shift_eV": {"r²SCAN": -4.3, "HSE06": -4.33, "PBEsol": -3.8}, "agreement_between_methods": "The three methods agree on the sign. They span 0.53 eV, or 13% of their mean size.", "parts_in_r²SCAN_eV": {"initial_state": -3.3, "screening": -1.0}, "alignment_and_images_included_in_r²SCAN_eV": -0.39, "reference_sites_in_r²SCAN": [{"neighbours": "4 O at 1.64 to 1.73 Å", "Bader_charge_e": 3.15}]}, {"line": "O 1s", "atom": "O2", "which": "the O whose bonds the defect changes most, or one of several such, which is on or near a site of its own, 1.8 Å from the nearest part of the defect", "neighbours_in_r²SCAN": "1 Si at 1.76 Å and 2 Hf at 2.05 to 2.17 Å", "Bader_charge_in_r²SCAN_e": -1.47, "against": "the line of O on the same kind of site in the perfect crystal", "shift_eV": {"r²SCAN": -0.23, "HSE06": -0.3, "PBEsol": -0.21}, "shift_from_the_mean_line_of_all_its_sites_eV": {"r²SCAN": -0.47, "HSE06": -0.56, "PBEsol": -0.44}, "agreement_between_methods": "The three methods agree on the sign. They span 0.09 eV, or 36% of their mean size.", "parts_in_r²SCAN_eV": {"initial_state": -0.19, "screening": -0.04}, "alignment_and_images_included_in_r²SCAN_eV": -0.44, "reference_sites_in_r²SCAN": [{"share": 0.5, "neighbours": "4 Hf at 2.14 to 2.25 Å", "Bader_charge_e": -1.35, "shift_from_the_mean_eV": 0.24}, {"is_this_atom's": true, "share": 0.5, "neighbours": "3 Hf at 2.04 to 2.14 Å", "Bader_charge_e": -1.29, "shift_from_the_mean_eV": -0.24}]}, {"line": "Hf 4f", "atom": "Hf5", "which": "the Hf whose bonds the defect changes most, or one of several such, which is on or near a site of its own, 2.2 Å from the nearest part of the defect", "neighbours_in_r²SCAN": "6 O at 2.04 to 2.27 Å and 1 Si at 2.81 Å", "Bader_charge_in_r²SCAN_e": 2.34, "against": "the line of Hf in the perfect crystal", "note": "With the hole the far atoms feel only part of the charge that they do of a hole in the perfect crystal (74% in PBEsol). So some charge may have fallen towards that hole, or another final state may lie close by, and this shift is less sure.", "shift_eV": {"r²SCAN": -1.39, "HSE06": -1.47, "PBEsol": -1.21}, "agreement_between_methods": "The three methods agree on the sign. They span 0.26 eV, or 19% of their mean size.", "parts_in_r²SCAN_eV": {"initial_state": -0.72, "screening": -0.67}, "alignment_and_images_included_in_r²SCAN_eV": -0.44, "reference_sites_in_r²SCAN": [{"neighbours": "7 O at 2.04 to 2.25 Å", "Bader_charge_e": 2.65}]}], "structure_in_r²SCAN": {"shape": "One Si lies 0.75 Å from a 7-fold site of Hf, with 2 O at 1.76 to 1.79 Å and 1 Hf at 2.81 Å. A 3-fold site of O is empty, 1.45 Å from the Si. The empty site of O is of kind 2 of 2, which has 3 Hf at 2.04 to 2.14 Å in the perfect crystal.", "largest_force_eV_per_Å": 0.03, "triplet_above_the_closed_shell_at_this_structure_and_k_point_eV": 0.55, "nearest_and_most_shifted_atoms": {"columns": "atom, x, y and z (Å from the defect's middle), Bader charge (e), and initial-state shift (eV; Hf 4f, O 1s and Si 2p) from its own site in the perfect crystal, or for one of the defect's own atoms from its reference", "rows": ["Si1 -0.490 0.525 -0.091 +0.99 -3.30", "O2 0.049 1.990 -0.901 -1.47 -0.19", "O3 -0.403 1.213 1.558 -1.47 +0.08", "Hf4 1.612 -1.956 -0.581 +2.42 -0.11", "Hf5 1.295 0.133 2.039 +2.34 -0.72", "O6 2.790 -1.004 1.037 -1.38 -0.08", "O7 0.889 -1.331 -2.452 -1.30 -0.17", "O8 0.072 -1.379 2.645 -1.32 -0.17", "O9 -0.096 -3.033 -0.829 -1.30 -0.22", "O10 -2.043 -1.083 -1.792 -1.28 -1.10", "O11 -2.482 -1.142 1.090 -1.29 -0.92", "O12 -2.474 1.717 -1.964 -1.30 -0.97", "O13 -2.983 1.785 0.953 -1.31 -1.02", "O14 2.364 1.724 0.814 -1.36 -0.29", "O15 3.228 -0.916 -1.583 -1.37 -0.28", "Hf16 -0.824 2.670 -2.770 +2.64 -0.37", "Hf17 -3.443 -1.992 -0.613 +2.64 -0.57", "Hf18 -3.856 0.131 1.958 +2.65 -0.58", "O19 -4.353 -1.277 -2.471 -1.29 -0.66"]}, "references": {"Si_Hf(0)": "One Si lies 0.52 Å from a 7-fold site of Hf, with 4 O at 1.64 to 1.73 Å."}, "primitive_cell_Å": ["5.1136 0.0000 -0.0068", "0.0000 5.1816 0.0000", "-0.8647 0.0000 5.2237"], "supercell_matrix": [[-1, 2, -1], [1, 2, 1], [2, -1, -1]], "nearest_image_Å": 12.4}, "run_times": ["r²SCAN relaxation in VASP, with core levels and a triplet's single point, 2 runs (143 to 144 atoms): 533 to 1,177 s each on 16 vCPUs (AMD EPYC, Intel Xeon).", "r²SCAN relaxation of the perfect cell in VASP, with core levels and Bader charges (144 atoms): 341 s on 16 vCPUs (AMD EPYC).", "r²SCAN single point in VASP, and its Bader charges in critic2, 3 runs (143 to 144 atoms): 196 to 274 s each on 16 vCPUs (AMD EPYC, Intel Xeon).", "r²SCAN single points without a core hole and with each, in VASP, from a semilocal warm-up, 4 runs (143 to 144 atoms): 379 to 891 s each on 16 vCPUs (AMD EPYC).", "HSE06 single point without a core hole, in VASP, from a semilocal warm-up, 3 runs (143 to 144 atoms): 1,096 to 2,164 s each on 16 vCPUs (AMD EPYC, Intel Xeon).", "HSE06 single point with a core hole, in VASP, from a semilocal warm-up, 7 runs (143 to 144 atoms): 1,254 to 2,163 s each on 16 vCPUs (AMD EPYC, Intel Xeon).", "PBEsol single points without a core hole and with each, in VASP, from a semilocal warm-up, 4 runs (143 to 144 atoms): 199 to 959 s each on 16 vCPUs (AMD EPYC).", "PBEsol single point without a core hole, in VASP, from a semilocal warm-up (144 atoms): 222 s on 16 vCPUs (AMD EPYC)."]}